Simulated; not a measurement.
{"formula": "Sc2NiPd5", "space_group": "Pbam", "property": "orbital make-up of the electronic states", "method": {"name": "r²SCAN, with Löwdin's projections of the states", "program": "our DFT code", "known_error": "In our tests on 61 crystals, our DFT code and VASP agreed within 0.05 eV on a centre and 1 point on a share nine times in ten, but another choice of orbitals often changes a share by 10 to 60% of itself, and typically moves a centre by 0.1 eV, or by 0.3 for an early metal's d and 0.7 for a metal's p."}, "notes": ["Our DFT code projects the states on free atoms' orbitals, made orthogonal by Löwdin's method, and our own script averages over energy, so counts and shares are approximate.", "A shell's centre is the mean energy of the middle 80% of its filled states, over all its element's atoms, and its marks are the means around their 10% and 90% points. Its count includes its share of the bonds, so a formally empty shell has one too.", "Energies are from the Fermi level, and states are counted down to −12 eV, or −17 for Sc 3d. A shell may have gaps between its marks, so its centre is a mean and needn't be a level. Weight in a distant band can pull a mark far out, and the centre too.", "Densities of states are of both spins, and are converged to about 5%, except beside narrow peaks and in dips. Those at the Fermi level are averaged over about 0.1 eV, so beside a steep edge they take in its tail.", "The rest of the states lies in shells that aren't named, such as most elements' outer s, or in no orbital, as between the atoms. Most metals' empty p shells aren't projected on, so their neighbours' counts and shares take in part of that weight.", "The d shell of Sc is wide enough to take in part of the neighbours' states, so its weight in the filled states and at the Fermi level can be too high.", "The remaining notes are on the crystal's structure and ground state.", "r²SCAN can give a metal moments that are too large, or that the real one lacks, and can choose the wrong order."], "structure": {"cell": {"a": 5.556, "b": 11.093, "c": 3.945}, "sites": [["Sc", "4g", 0.2369, 0.3734, 0], ["Ni", "2b", 0, 0, 0.5], ["Pd", "2d", 0, 0.5, 0.5], ["Pd", "4g", 0.2285, 0.1177, 0], ["Pd", "4h", 0.0201, 0.7538, 0.5]], "relaxed_in": "r²SCAN", "starting_structure": "a calculated one from the Alexandria database"}, "values": {"filled_shells": {"Sc 3d": {"electrons_per_atom": 1.8, "centre_eV": -2.66, "lower_mark_eV": -4.7, "upper_mark_eV": -0.4}, "Ni 3d": {"electrons_per_atom": 8.8, "centre_eV": -1.42, "lower_mark_eV": -3.3, "upper_mark_eV": -0.4}, "Pd 4d": {"electrons_per_atom": 9.3, "centre_eV": -3.02, "lower_mark_eV": -4.6, "upper_mark_eV": -1.2}}, "states_at_the_fermi_level_per_eV_per_atom": 0.52, "mean_states_per_eV_per_atom_in_ranges_from_the_fermi_level": {"−1.5 to 0 eV": 1.18, "−0.3 to 0 eV": 0.66, "0 to 0.3 eV": 0.43, "0 to 1.5 eV": 0.18}, "shares_at_the_fermi_level_percent": {"Ni 3d": 33, "Pd 4d": 25, "Sc 3d": 17, "the rest": 24}, "states_at_the_fermi_level_per_eV_per_atom_of_its_element": {"Sc 3d": 0.35, "Ni 3d": 1.38, "Pd 4d": 0.21}}, "ground_state": {"method": "r²SCAN", "program": "our DFT code", "energy_above_hull_meV_per_atom": 14, "magnetic_order": "ferromagnetic"}, "notes_on_the_results": {"notes": ["Within 1.5 eV of the Fermi level the density of states, per eV and atom and averaged over about 0.1 eV, is highest (1.80) at −1.45 eV. Within 1.5 eV of the Fermi level it is lowest (0.052) at +0.95 eV."]}, "run_times": {"this_property": ["Our DFT code, r²SCAN single point with density of states, 2 runs (16 atoms, 1,224-point k-mesh for the density of states, spin-polarised): 2.2 min (252 k-points) and 4.5 min (700 k-points) on 16 vCPUs."]}}